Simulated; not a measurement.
{"formula": "CsNp3O9", "space_group": "P6/mmm", "property": "refractive index and optical absorption", "method": {"name": "r²SCAN by independent particles, moved to HSE06's gap, without excitons, local fields, phonons or spin–orbit coupling", "program": "dft", "known_error": "In our test on PbTe, whose gap spin–orbit coupling nearly closes, this method falsely made it a solar cell of 28% efficiency."}, "notes": ["Spin–orbit coupling, which is left out, splits a partly filled f shell, and may change the gap and this spectrum markedly.", "The onsets share the error of HSE06's gap. We have no test on such magnets, and in our tests on four magnetic dioxides of actinides HSE06 missed the measured gap by 0.3 eV on average.", "The remaining notes are on the crystal's structure and ground state.", "A partly filled 5f shell has several states in r²SCAN, and a calculation can end in one that is up to 0.1 eV per atom above the lowest, with another gap and another ranking of the magnetic orders.", "The ground state's moments on neptunium are the spins alone, without the orbital moments that spin–orbit coupling brings. The real moments on neptunium, and their order, may be quite different, or they may vanish.", "r²SCAN puts the filled 5f levels of neptunium too high and the empty ones too low, so the real gap may be much wider than r²SCAN's, as it was by 1.5 to 2 eV in our tests of three dioxides.", "The ground state's two gaps alone don't show whether spin–orbit coupling has inverted the bands.", "With spin–orbit coupling a gap in r²SCAN is usually too narrow, unless the bands are inverted, so it needn't be nearer the real one than the gap without.", "r²SCAN can choose the wrong magnetic order, or give one to a crystal that really has none."], "caution": "Some of these results are doubtful; see the notes after them.", "values": {"refractive_index_at_long_wavelengths": 2.2, "electronic_permittivity": 4.82, "refractive_index_at_589_nm": 2.34, "refractive_index_at_589_nm_by_polarisation": {"across c": 2.34, "along c": 2.33}, "birefringence_at_long_wavelengths": 0.074, "birefringence_at_589_nm": 0.148, "abbe_number": null, "onset_of_direct_absorption_at_1_per_μm_eV": 2.46, "onset_above_band_gap_eV": 0.02, "onset_of_direct_absorption_at_10_per_μm_eV": 2.84, "direct_absorption_at_589_nm_per_μm": 0, "efficiency_of_an_ideal_solar_cell_0.5_μm_thick_by_direct_absorption_percent": 12.2}, "structure": {"cell": {"a": 7.98, "c": 4.13}, "sites": [["Cs", "1a", 0, 0, 0], ["Np", "3g", 0.5, 0, 0.5], ["O", "3f", 0.5, 0, 0], ["O", "6m", 0.2065, 0.413, 0.5]], "relaxed_in": "r²SCAN", "starting_structure": "a calculated one from the Alexandria database"}, "ground_state": {"method": "r²SCAN", "program": "dft", "energy_above_hull_meV_per_atom": 7, "magnetic_order": "antiferromagnetic", "kind_of_order_is_decided_in_this_method": false}, "notes_on_the_results": {"notes": ["Spin–orbit coupling takes much of r²SCAN's gap, so this spectrum, which lacks it, may be far from the real one.", "Every transition is moved up by 1.87 eV, which makes the least direct gap 2.44 eV, as in HSE06. That is also its band gap.", "The transition across r²SCAN's least direct gap is weak: its Kane energy 2|p|²/m is 0.02 eV, as a mean over polarisations (0.00 across c and 0.05 along c). That is summed over the 2 transitions within about 0.03 eV of the lowest. The first transition at that point whose mean Kane energy is 1 eV or more lies 1.85 eV higher.", "Some polarisation reaches 1 per μm at 2.44 eV, and at 2.81 eV all of them do, a spread of 0.36 eV. By axis, it is first reached at 2.61 eV across c and 2.44 eV along c.", "Up to 9 eV, the mean ε₂, smoothed by 0.1 eV, has peaks of 2.3 at 2.9 eV, 5.4 at 4.9 eV and 6.1 at 7.4 eV.", "The mean index rises by 0.1866 from 656 to 486 nm, for an Abbe number of 7.2, which doesn't count, since the crystal absorbs at or near those wavelengths.", "Sunlight (AM1.5G) offers 7.0 mA/cm² above the band gap of 2.44 eV, of which a film 500 nm thick on a mirror, with no reflection at its front, absorbs 6.2. With only the radiative loss of a perfect absorber with that gap, a film's efficiency would be 12.2%. That is as uncertain as the absorption near the edge.", "The shift exceeds the gap that it corrects, so the strength of the absorption near the edge is uncertain. Where that absorption is strong, the index is uncertain too, even at long wavelengths. In a magnet one shift for all transitions is crude, and those within an ion's own shell, which colour many such crystals, are missing. Its magnetic order, with its orbitals, has less symmetry than the given structure, and so adds to any difference between polarisations. Domains, or warmth, would average that part out. With Np, spin–orbit coupling could lower the edge by anything from almost nothing to about 1.2 eV, and no value from this spectrum is corrected for that. If p, d or f levels of Np form a band edge, spin–orbit coupling mixes them, which can brighten a weak or forbidden transition, though not one that parity forbids, and can shrink the spread between polarisations. r²SCAN misplaces the f levels of Np, so the transitions from or to them are unreliable.", "The order of its spins splits polarisations that the given structure makes alike, so the spread of the onsets is unsure, and the birefringence may owe something to that order.", "The remaining notes are on the crystal's structure and ground state.", "The magnetic order is undecided, since the lowest states are too close to rank with confidence.", "In its magnetic order, a distortion strains the crystal by up to 0.7% and shifts atoms by up to 0.07 Å, which is averaged out in the structure that is given."]}, "run_times": {"this_property": ["HSE06 single point with band energies, 2 runs (26 atoms, 16 k-points, bands at 3 k-points, spin-polarised): 4.2 to 9.9 min each on 16 vCPUs.", "PBEsol+U single point, 2 runs (26 atoms, 2×2×2 k-mesh, spin-polarised): 29 to 46 s each on 4 vCPUs (Intel Xeon).", "PBEsol+U search for the lowest filling of the orbitals (26 atoms, 2×2×2 k-mesh, spin-polarised, light settings): 2.4 min on 4 vCPUs (Intel Xeon).", "r²SCAN single point with independent-particle optics, 2 runs (26 atoms, 96 k-points, spin-polarised): 69 s (1 k-point for the optics, 108 empty bands) and 55 min (163 empty bands, k·p interpolation between the k-points) on 16 vCPUs (Intel Xeon).", "Together these used 19 vCPU-hours."]}}